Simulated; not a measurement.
{"molecule": "InMeCl", "what": "The cross section and rate for the ionisation of chloro(methyl)indium by electrons, with its polarisability, in the gas", "formula": "CH3ClIn", "ligands": {"Me": "methyl"}, "about": "Each species is calculated as one molecule in vacuum, in its lowest form found. Molecules are chosen to fill series, and some have never been made.", "series": ["The ions of MMeCl, in the gas", "The ions of InClX, in the gas", "The ions of InMeX, in the gas", "The ions of InMeₙCl, in the gas", "The ions of InMe₂₋ₙClₙ, in the gas", "The ions of InMeClₙ, in the gas"], "method": {"structure": "The lowest form found of the neutral, a doublet, from starts that the learned potential OrbMol-v2 proposed. It was relaxed in ωB97X-D3(BJ), in PySCF.", "cross_section": "The binary-encounter-Bethe (BEB) model of Kim and Rudd (Phys. Rev. A 50, 3954), a formula with no fitted constant, on the binding and kinetic energies of Hartree–Fock orbitals from PySCF 2.15.1. Those are in def2-TZVP. The level with the largest share (98%) of the orbital that ωB97X-D3(BJ)'s ion lacks is moved to ωB97M-V's vertical ionisation energy, as is any that lies above that, and the others keep Hartree–Fock's energies, which are often too deep. The rates depend strongly on those levels, so they're rougher than the peak. It's the total over all the ions that a collision gives, but leaves out excitation followed by autoionisation. Orbitals of like energies are listed together. Atoms beyond Ne have that basis uncontracted, and SBKJC core potentials, after Huo and Kim (Chem. Phys. Lett. 319, 576). Ionisation from those cores is left out.", "on_G₀W₀'s_levels": "The same sum, on ωB97X-D3(BJ)'s orbitals in that basis, with their binding energies from PySCF's G₀W₀ (density-fitted, by analytic continuation), and with no level moved. Each estimates a band of the photoelectron spectrum, without spin–orbit coupling, though beyond about 20 eV a real band often breaks up into satellites. Levels that DFT puts deeper than 40 eV only keep DFT's energies, and are marked so. A level's make-up is Löwdin's, in the free atoms' orbitals. Each spin has levels of its own, which only roughly stand for the ion's multiplets.", "dipole_and_polarisability": "ωB97M-V without its VV10 term, in PySCF, with all electrons in x2c-TZVPPall and diffuse functions. The polarisability is the electronic part alone, from the dipole in small static fields."}, "checks_against_measurements": ["On 13 measured peak cross sections of main-group molecules (etchants, CO2 and halides of Si, Ga, Ge and Sn), BEB on Hartree–Fock's levels is off by a mean of 1.54 Å² (20.6%), and it misses the limits that were set beforehand (20% in values, 50% in their differences, and 85% of those with the right sign). Its mean signed error is -9.8%, and its largest is 3.71 Å². Its differences between related molecules are 38% off, and 10 of the 11 that are clearly not zero have the right sign. On those 13, BEB on G₀W₀'s levels is off by 22.7%, and misses the limits too. On 7 more (alcohols, oxides of nitrogen and C2H2), which are too few to judge, the two are off by 12.5% and 20.6%, or 16.1% and 19.5% with a rough value for SiMe4.", "The rates, and the cross sections away from the peak, aren't checked.", "On 240 measured photoelectron bands up to 20 eV, of 50 small closed-shell molecules with no metal (matched in order), G₀W₀ is off by a mean of 0.24 eV (1.6%) and at most 1.0 eV, which passes the limit of 3% that was set beforehand. On 58 measured first bands of closed shells, many with heavy atoms, G₀W₀ is off by a mean of 0.15 eV (1.3%) and at most 0.5 eV, which passes the limit of 3% that was set beforehand. Radicals' aren't checked.", "On 16 measured polarisabilities (of hydrides, halides, three metallocenes and OsO4), ωB97M-V is off by a mean of 0.31 Å³ (3.6%), which passes the limit of 6% that was set beforehand, as do its trends. It had no case like this one, so this counts as unchecked."], "vertical_ionisation_energy_eV": {"ωB97M-V": 7.97, "PBE0-D3(BJ)": 7.97, "r²SCAN-D4": 8.01, "B2GP-PLYP-D3(BJ)": 7.94, "CCSD(T)": 7.94}, "Hartree–Fock_orbitals_[binding_eV,kinetic_eV,electrons]": [[8.4, 22.1, 1, "moved to the ionisation energy"], [10.4, 26.1, 1], [11.5, 25.9, 1], [11.7, 22.4, 3], [12.1, 25.2, 1], [13.6, 22.5, 1], [14.5, 21.9, 1], [15.5, 26.0, 4], [24.9, 38.2, 1], [25.5, 42.9, 1], [27.2, 61.0, 2], [28.4, 120.5, 8], [29.2, 75.7, 2], [97.8, 89.6, 6], [145.1, 59.7, 2], [305.6, 435.9, 2]], "BEB_cross_section_Å²": {"8 eV": 0.00381, "10 eV": 0.293, "12 eV": 0.747, "15 eV": 2.11, "20 eV": 4.56, "30 eV": 7.54, "50 eV": 9.99, "70 eV": 10.4, "100 eV": 10.0, "200 eV": 7.99, "500 eV": 4.77, "1000 eV": 2.93}, "its_peak": {"eV": 70, "Å²": 10.4}, "BEB_rate_coefficient_for_Maxwellian_electrons_m³_per_s": {"kT = 2 eV": {"value": 4.6e-16, "with_the_methods'_highest_and_lowest_ionisation_energies": [4.5e-16, 4.6e-16]}, "kT = 3 eV": {"value": 3e-15, "with_the_methods'_highest_and_lowest_ionisation_energies": [3e-15, 3.1e-15]}, "kT = 5 eV": {"value": 1.7e-14, "with_the_methods'_highest_and_lowest_ionisation_energies": [1.7e-14, 1.7e-14]}, "kT = 10 eV": {"value": 8e-14, "with_the_methods'_highest_and_lowest_ionisation_energies": [7.9e-14, 8e-14]}}, "on_G₀W₀'s_levels": {"G₀W₀_levels_[binding_eV,kinetic_eV,electrons,make-up]": [[8.1, 24.9, 1, "33% In 5s, 25% In 5p"], [10.3, 27.6, 1, "45% Cl 3p, 34% C 2p"], [10.9, 25.7, 1, "79% Cl 3p"], [11.0, 22.7, 3, "93% Cl 3p"], [11.3, 26.1, 1, "60% Cl 3p, 27% C 2p"], [13.2, 22.8, 1, "42% Cl 3p, 33% In 5s"], [13.7, 22.6, 1, "39% In 5s, 30% Cl 3p"], [14.6, 26.4, 4, "57% C 2p, 36% H 1s"], [22.2, 45.6, 2, "44% C 2s, 35% H 1s"], [23.5, 77.9, 2, "55% In 4d, 37% Cl 3s"], [24.9, 57.0, 2, "50% Cl 3s, 44% In 4d"], [24.9, 118.0, 8, "97% In 4d"], [85.5, 89.9, 6, "100% In 4p", "DFT's"], [128.6, 60.5, 2, "99% In 4s", "DFT's"], [279.7, 435.5, 2, "99% C 1s", "DFT's"]], "BEB_cross_section_Å²": {"10 eV": 0.249, "12 eV": 0.906, "15 eV": 2.47, "20 eV": 5.13, "30 eV": 8.46, "50 eV": 11.1, "70 eV": 11.5, "100 eV": 11.1, "200 eV": 8.77, "500 eV": 5.22, "1000 eV": 3.2}, "its_peak": {"eV": 69, "Å²": 11.5}, "BEB_rate_coefficient_for_Maxwellian_electrons_m³_per_s": {"kT = 2 eV": 4.9e-16, "kT = 3 eV": 3.4e-15, "kT = 5 eV": 1.9e-14, "kT = 10 eV": 8.9e-14}, "agreement": "Its first level, at 8.09 eV, is 2% above ωB97M-V's vertical ionisation energy. Its peak is 10% above that on Hartree–Fock's levels, and its rate at kT = 3 eV is 12% above theirs."}, "in_ωB97M-V": {"dipole_moment_D": 3.41, "mean_polarisability_Å³": 11.0}, "atoms_in_ωB97X-D3(BJ)_Å": "In 0.000 0.000 0.000; C 1.203 1.828 0.133; H 1.449 2.116 -0.890; H 0.659 2.620 0.642; H 2.112 1.567 0.677; Cl 1.130 -1.734 -1.147", "run_times": ["ωB97X-D3(BJ) relaxations of a neutral species, with its vibrations, and its single points in four functionals and with spin–orbit coupling, and its ions at that structure, its Hartree–Fock orbitals and its dipole in small fields, in PySCF (6 atoms): 317 s on 4 vCPUs (AMD EPYC).", "ωB97X-D3(BJ) single points of a neutral and its cation, with the neutral's Hartree–Fock orbitals and G0W0 levels, in PySCF (6 atoms): 31 s on 4 vCPUs (AMD EPYC)."]}